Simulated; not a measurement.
{"formula": "Ba2YInTe5", "space_group": "Cmc2_1", "property": "relaxed structure and ground state", "method": {"name": "r²SCAN", "program": "dft", "spin_orbit_shift_from": {"band gap": "r²SCAN+SOC", "formation energy": "r²SCAN+SOC"}, "in_general": "The crystal is relaxed with density functional theory in a plane-wave PAW code, using r²SCAN, a meta-GGA functional, with spin. DFT starts from a learned potential's guess (PET-MAD or PET-OMat) where that lies near the starting structure, and from the starting structure too where the guess goes far. A few collinear magnetic orders are tried wherever a moment survives, and the relaxation keeps the starting symmetry unless such an order lowers it. All this is at 0 K, for perfectly ordered crystals, without zero-point energy, spin–orbit coupling, a Hubbard U or long-range dispersion forces."}, "values": {"volume_Å3_per_atom": 37.19, "density_g_per_cm3": 5.54, "formation_energy_eV_per_atom": -1.576, "cohesive_energy_eV_per_atom": 4.01, "band_gap_eV": 1.12, "least_direct_gap_eV": 1.12, "formation_energy_with_spin_orbit_eV_per_atom": -1.569, "band_gap_with_spin_orbit_eV": 0.88, "magnetic_order": "none"}, "structure": {"cell": {"a": 4.565, "b": 20.475, "c": 14.324}, "sites": [["Ba", "4a", 0, 0.1196, 0], ["Ba", "4a", 0, 0.1302, 0.3655], ["Y", "4a", 0, 0.2088, 0.6624], ["In", "4a", 0, 0.4425, 0.2485], ["Te", "4a", 0, 0.0501, 0.632], ["Te", "4a", 0, 0.2919, 0.0196], ["Te", "4a", 0, 0.3097, 0.3147], ["Te", "4a", 0, 0.3549, 0.6802], ["Te", "4a", 0, 0.4965, 0.9184]], "relaxed_in": "r²SCAN", "starting_structure": "a measured one from the Crystallography Open Database", "before_relaxation": {"space_group": "Cmc2_1", "cell": {"a": 4.514, "b": 20.087, "c": 14.093}, "sites": [["Ba", "4a", 0, 0.119, 0], ["Ba", "4a", 0, 0.1306, 0.3666], ["Y", "4a", 0, 0.2092, 0.6642], ["In", "4a", 0, 0.4444, 0.2483], ["Te", "4a", 0, 0.0492, 0.6314], ["Te", "4a", 0, 0.292, 0.0205], ["Te", "4a", 0, 0.31, 0.3173], ["Te", "4a", 0, 0.3569, 0.6813], ["Te", "4a", 0, 0.4957, 0.9205]]}}, "measured": ["Measured at 153 K: a = 4.514 Å, b = 20.087 Å and c = 14.093 Å (Yin et al., Inorganic Chemistry, 2012; COD 4330894). The relaxed volume is 4.8% larger. In the measured cell, the relaxed fractional coordinates put every atom within 0.05 Å of its measured place."], "notes_on_the_results": {"notes": ["Relaxed Ba₂YInTe₅: space group Cmc2_1, 18 atoms in the primitive cell, 37.19 Å³ per atom, 5.54 g/cm³", "Neighbours: Ba1 and Ba2 have 8 Te at 3.49 to 4.16 Å [more Te from 4.98 Å]. Y has 6 Te at 3.00 to 3.28 Å [YTe₆ octahedron, angles 85 to 96°]. In has 4 Te (1 at 2.74, 2 at 2.83 and 1 at 2.88 Å) [InTe₄, with angles of 98, 104, 107 and 120°]. Te1 has 2 In at 2.83 Å (107° apart), 1 Y at 3.28 Å and 2 Ba at 3.95 and 4.16 Å. Te2 has 2 Y at 3.06 Å (96° apart) and 3 Ba (1 at 3.54 and 2 at 3.55 Å). Te3 has 1 In at 2.88 Å, 2 Y at 3.18 Å and 3 Ba (1 at 3.75 and 2 at 3.79 Å). Te4 has 1 Y at 3.00 Å and 4 Ba (2 at 3.49 and 2 at 3.51 Å). Te5 has 1 In at 2.74 Å and 4 Ba (2 at 3.54 and 2 at 3.60 Å).", "Formation energy: −1.576 eV per atom, from bcc Ba (space group Im-3m), hcp Y (space group P6_3/mmc, ferromagnetic in r²SCAN, unlike the real metal; the moments lower it by about 40 meV per atom), tetragonal In (space group I4/mmm) and trigonal Te (space group P3_121).", "Magnetism: no moments survive from a start with parallel spins.", "Band gap (r²SCAN): 1.12 eV, direct, at Γ.", "Band gap in r²SCAN, with spin–orbit coupling: 0.88 eV, against 1.12 eV without it. With it the gap is direct, or nearly so.", "In r²SCAN the coupling raises the formation energy by 0.007 eV per atom, to −1.569."]}, "run_times": {"this_calculation": ["r²SCAN single point, 2 runs (18 atoms): 15 s (10 k-points) and 35 s (20 k-points, spin-polarised) on 4 vCPUs (AMD EPYC).", "r²SCAN relaxation, 2 runs (18 atoms): 37 s (81 k-points, 3 steps) and 61 s (20 k-points, 8 steps) on 16 vCPUs (Intel Xeon).", "r²SCAN single point with band energies (18 atoms, 20 k-points, bands at 26 k-points): 41 s on 16 vCPUs (Intel Xeon).", "r²SCAN single point with band energies (18 atoms, 20 k-points, bands at 4 k-points): 25 s on 4 vCPUs (AMD EPYC).", "r²SCAN+SOC single point with band energies, 2 runs (18 atoms, 10 k-points): 31 s (bands at 8 k-points) and 42 s (with a search for the band edges over many further k-points) on 16 vCPUs (Intel Xeon).", "Together these used 62 vCPU-minutes."]}}